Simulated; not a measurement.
{"formula": "LuVO4", "space_group": "I4_1/a", "property": "point defect", "of": {"defect": "Cl on O's site"}, "method": {"name": "HSE06 supercell at one k-point, with the atoms held where r²SCAN left them after a search in PBEsol, and corrected for its size", "program": "VASP 6.6.1, with our DFT code for the band gap and the permittivities, and pydefect 0.10.1 for the correction", "known_error": "Twenty donors' levels were 0.13 eV from measured ones on average, but the eight deeper than 0.1 eV were 0.3 off and the worst 1.2."}, "notes": ["Charges from +1 to −1 were calculated, in a supercell of 60 atoms whose images lie 9.6 Å apart. There, at one mean-value k-point, away from Γ, VASP relaxed nine defect structures with PBEsol, and then, with r²SCAN, the best at each charge that the defect held. A relaxation stops, often at its first step in the second functional, once it is predicted to gain under 4 meV more in the first or 8 meV in the second, and that gain is counted. One that runs out of steps may have up to 50 meV left. The size correction (after Kumagai and Oba) uses a static permittivity of 12.2 to 17.7 by axis.", "Only the nearest neighbours are listed, so longer bonds may be left out.", "In such a compound of V, HSE06's gap may be too wide as well as too narrow, and the levels' depths err with it.", "The remaining notes are on the crystal's structure and ground state.", "A real form can lie above another if it is made at high pressure or temperature. DFT can also misrank two forms, as r²SCAN puts rutile above anatase, and hcp Co above bcc.", "In our tests on thirteen oxides of pentavalent V, the gap in r²SCAN was from 13% narrower than the measured one to 30% wider, and more often wider."], "caution": "Some of these results are doubtful; see the notes after them.", "structure": {"origin_choice": 2, "cell": {"a": 4.97, "c": 10.991}, "sites": [["Lu", "4a", 0, 0.25, 0.125], ["V", "4b", 0, 0.25, 0.625], ["O", "16f", 0.1502, 0.006, 0.2938]], "relaxed_in": "r²SCAN", "starting_structure": "a calculated one from the Materials Project"}, "values": {"host_band_gap_eV": 4.17, "stable_charges": [1, 0], "transition_levels": [{"charges": "+1/0", "above_valence_band_eV": 2.5, "below_conduction_band_eV": 1.67}]}, "ground_state": {"method": "r²SCAN", "program": "our DFT code", "energy_above_hull_meV_per_atom": 21, "magnetic_order": "none"}, "notes_on_the_results": {"notes": ["VASP then ran HSE06 on two of the defect's structures and on the perfect cell, with the atoms held. Those are the states that were stable in r²SCAN or might become so, and the hybrid hasn't tested any other charge. The valence-band top is the perfect cell's highest level, moved by r²SCAN's step from its k-point to the true top, and the gap of 4.2 eV is HSE06's by our DFT code.", "As the Fermi level rises through the gap, the defect's charge goes from +1 to 0. (+1/0) lies 2.50 eV above the valence-band top and 1.67 eV below the conduction-band bottom. No negative state was found to be stable in the gap.", "Counting from the valence-band top, the study from r²SCAN's energies, in the same gap, has (+1/0) at 2.85 eV.", "At a charge of +1, it has 1 V at 2.33 Å, 2 Lu at 2.56 to 2.60 Å and 5 O at 2.72 to 2.83 Å, where O had 1 V at 1.72 Å, 2 Lu at 2.30 to 2.34 Å and 5 O at 2.67 to 2.84 Å, and one V atom has moved 0.8 Å away from the defect's site. At a charge of 0, with one unpaired electron and 87% of the atoms' spin on one V, it has 2 V at 2.32 to 2.83 Å, 2 Lu at 2.53 to 2.57 Å and 2 O at 2.71 to 2.75 Å, where O had 2 V at 1.72 to 2.84 Å, 2 Lu at 2.30 to 2.34 Å and 2 O at 2.67 Å, and one V atom has moved 0.7 Å away from the defect's site.", "At a charge of −1 the extra electrons spread widely from each of the search's usual starting structures that settled in PBEsol, whose conduction band lies too low. So three distorted starting structures were relaxed again at a k-point where that band lies 0.11 eV higher. None gave a settled structure with those electrons localised in the gap. A DX centre isn't ruled out.", "The remaining notes are on the crystal's structure and ground state.", "The crystal's relaxation began in space group C2/c with 12 atoms in the primitive cell, and ended within 0.03 Å of the higher symmetry of space group I4_1/a.", "The crystal lies 21 meV per atom above another structure of this formula, a measured one (COD 9013518) in space group I4_1/amd."]}, "run_times": {"this_property": ["Our DFT code, r²SCAN single point (12 atoms, 75 k-points): 6 s on 4 vCPUs (AMD EPYC).", "Our DFT code, HSE06 single point with band energies (12 atoms, 75 k-points, bands at 2 k-points): 39 s on 16 vCPUs (AMD EPYC).", "Our DFT code, r²SCAN single point with band energies (12 atoms, 128 k-points, bands at 4 k-points): 9 s on 4 vCPUs (AMD EPYC).", "Our DFT code, r²SCAN DFPT Γ-point phonons, permittivity and Born charges with their ground state (12 atoms, 128 k-points, further k-points of its own for the field's response): 24 s on 16 vCPUs (AMD EPYC).", "pydefect, finite-size charge corrections, 9 runs: 2 to 3 s each on 4 vCPUs, summing to 19 s.", "Its runs, timed or not, include those on the perfect crystal, and the semilocal search for the defect's structures."]}}